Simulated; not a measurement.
{"formula": "BiAuOS", "space_group": "P2_1", "property": "Bader charges", "method": {"name": "r²SCAN, with Bader's analysis of the density", "program": "our DFT code", "known_error": "In our tests on over 100 crystals, our DFT code's and VASP's mean charges of an element differed by 0.01 e in the median, and by about 0.3 e at most, in perchlorates, where our DFT code's match a calculation with all the electrons."}, "notes": ["Sites are numbered by element in the order of the structure's list, and are given only where an element's atoms differ by 0.05 e or more.", "A Bader charge is not an oxidation state: in a salt it's usually smaller, and in an alloy it also counts how the atoms share the space.", "Our own script averages the atoms' charges, and gives any maximum of the density on a bond between two like atoms of a non-metal or metalloid to those atoms.", "The values leave out spin–orbit coupling.", "The remaining notes are on the crystal's structure and ground state.", "Without spin–orbit coupling, the gap in r²SCAN of a compound of Pb, Bi or Po can be far wider than the real one, as it is in PbTe and Bi₂Te₃.", "With spin–orbit coupling a gap in r²SCAN is usually too narrow, so it needn't be nearer the real one than the gap without."], "structure": {"cell": {"a": 5.721, "b": 5.684, "c": 10.705, "beta": 98.58}, "sites": [["Bi", "2a", -0.0035, 0, 0.1239], ["Bi", "2a", 0.4664, 0.9982, 0.8902], ["Au", "2a", 0.144, 0.4377, 0.487], ["Au", "2a", 0.4064, 0.188, 0.3117], ["O", "2a", 0.2549, 0.2487, 0.9977], ["O", "2a", 0.2603, 0.7321, 0.9916], ["S", "2a", 0.0808, 0.4593, 0.2682], ["S", "2a", 0.3071, 0.4095, 0.6967]], "relaxed_in": "r²SCAN", "starting_structure": "a calculated one from the Open Quantum Materials Database"}, "values": {"mean_charges_e": {"Bi": 1.79, "Au": 0.09, "O": -1.23, "S": -0.65}, "charges_of_unlike_sites_e": {"Bi1": 1.75, "Bi2": 1.84, "Au1": 0.15, "Au2": 0.03, "S1": -0.7, "S2": -0.61}, "mean_basin_volumes_Å3": {"Bi": 19.3, "Au": 28.4, "O": 13.3, "S": 25.0}}, "ground_state": {"method": "r²SCAN", "program": "our DFT code", "energy_above_hull_meV_per_atom": 83, "magnetic_order": "none"}, "run_times": {"this_property": ["Our DFT code, r²SCAN single point with Bader charges (16 atoms, 120 k-points): 15 s on 16 vCPUs (AMD EPYC)."]}}